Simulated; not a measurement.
{"formula": "CaAu3Al7", "space_group": "R-3c", "property": "Mössbauer parameters", "of": {"nucleus": "197Au"}, "method": {"name": "r²SCAN", "program": "dft", "known_error": "Those of linear gold(I) were 11 to 38% too small, and those of square-planar gold(III) up to 1.9 mm/s off, most of all where the measured one is near zero."}, "notes": ["Spin–orbit coupling is left out, which can move the gradients at and beside Au. In our tests it moved some heavy elements' by next to nothing, and Bi's in Bi₂Se₃ by over half.", "The line was fitted to shifts from −1.47 to +2.45 mm/s, so one outside that range may be further off."], "values": {"sites": {"Au": {"isomer_shift_mm_per_s": null, "quadrupole_splitting_mm_per_s": -1.22, "Vzz_1e21_V_per_m2": -11.1, "asymmetry": 0.5, "Vzz_axis": "at 31° to its shortest bond (to Al)"}}}, "structure": {"cell": {"a": 8.05, "c": 21.234}, "sites": [["Ca", "6b", 0, 0, 0], ["Au", "18e", 0.3254, 0, 0.25], ["Al", "6a", 0, 0, 0.25], ["Al", "36f", 0.0099, 0.2049, 0.1377]], "relaxed_in": "r²SCAN", "starting_structure": "a calculated one from the Materials Cloud three-dimensional crystals database, as copied in the data set Massive Atomic Diversity"}, "ground_state": {"method": "r²SCAN", "program": "dft", "energy_above_hull_meV_per_atom": 13, "magnetic_order": "none"}, "notes_on_the_results": {"notes": ["The parameters are for atoms at rest. Velocities are for the γ ray of 77.3 keV. The splitting has the sign of eQVzz, for the ground level's tabulated quadrupole moment Q of +547 mb (Stone, IAEA, INDC(NDS)-0833, 2021).", "At Au the isomer shift comes out as +4.82 mm/s.", "By Löwdin's projections in the DFT code, Au's d orbitals hold 9.50 electrons, and dxy + dx²−y² − (dxz + dyz)/2 − dz² is +0.05, with z along the axis of Vzz. These counts move charge from anions to cations, so they compare only between sites with like neighbours, and to about 0.03 electron. A positive imbalance makes Vzz more positive, but uneven p orbitals, which aren't counted, often outweigh it.", "The isomer shift is against a source in Pt, from the density at the nucleus by a straight line that is fitted to the measured shifts of 12 sites. It misses those by nearly a fifth of their range, so the shift isn't given as a value."]}, "run_times": {"this_property": ["r²SCAN single point with electric field gradients (22 atoms, 8×8×8 k-mesh): 2.4 min on 4 vCPUs (Intel Xeon).", "r²SCAN single point with electric field gradients on a coarser k-mesh as a check (22 atoms, 6×6×6 k-mesh): 77 s on 4 vCPUs (Intel Xeon).", "r²SCAN single point (22 atoms, 6×6×6 k-mesh): 12 s on 16 vCPUs (AMD EPYC).", "Together these used 18 vCPU-minutes."]}}